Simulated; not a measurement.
{"film": "amorphous In–Ga oxide (In:Ga = 3:1)", "defect": "one added F", "series": "Added F atoms in amorphous In–Ga oxide (In:Ga = 3:1), from site to site", "method": "Plane-wave PAW DFT in our DFT code, at the one k-point (¼, ¼, ¼) and at the film's own fixed lattice. r²SCAN found the structures, with the middle of a smooth cutoff at 330 eV in the searches and then at 540 eV. HSE06, DD-PBE0 and HISS are single points at those structures, at 510 eV. DD-PBE0 has 1/ε∞ = 0.255 of exact exchange, by the film's calculated ε∞, and HISS is a double range-separated hybrid. An even number of electrons was relaxed without spin, and then tested for a lower magnetic state in r²SCAN, but not in the hybrids. \"HSE06, relaxed\" is no single point, but has each structure converged again in HSE06. At each charge DFT relaxed starting structures about the site. Where a first round of those gave a form of the wanted sort, with an even number of electrons, a learned potential proposed more. The lowest form of that sort was taken, which needn't be the lowest in the cell. Where hops were searched, it then settled, step by step, into any lower minimum that it reaches with its charge kept, either over less than 0.2 eV or, if that minimum is no hop away, by a way no higher than its lowest hop. The film wasn't annealed about it. Only the ion F⁻ was searched, between the film's atoms or in the place of an O that it pushes out. The first starts lay within about 3.5 Å of the chosen O, and were followed wherever they relaxed to. A formation energy has the Fermi level at the same method's conduction edge, counts F from ½F₂ at rest, and has Kumagai and Oba's correction for a charge's images. The edges are from a 2×2×2 mesh through Γ. Electrons that spread over more than a quarter of the atoms are the band's, and give no value. Atoms' charges and spins, lengths and harmonic wavenumbers are r²SCAN's, the last with all but the defect's own atoms held. A free energy adds the ideal gases, those atoms' modes and an O₂'s spin states, less the chosen O's three modes for each O of the film that those atoms include or replace, and no other change in the film's vibrations or edges. To see whether the glass itself had relaxed, each of r²SCAN's forms was undone and relaxed, which can miss a gain. A form one hop away wasn't, and may include one. It's the end of a hop that was recorded, and others may end lower. In, Ga and Zn count as bonded to O, F or N within 2.65, 2.35 and 2.5 Å, and to Cl within 0.35 more. Two anions are bonded within 2.1 Å, or 2.3 with Cl. A metal's count of O leaves out an added O₂. Its bond to O is broken or made if it passes that length by 0.15 Å on both sides. Coordinates are in Å from the middle of the defect's anions, or from the O that has most of a lone hole, as are a form's distances to the chosen site and to other forms. The film's change leaves out any atom that is added or taken out, with its bonds.", "film's_making": "The film is modelled by 8 cubic, periodic and stoichiometric cells of 180 atoms, with no surface and no hydrogen of their own. A learned potential cooled each from a melt, at 10 K/ps from 1,900 to 700 K, at no pressure. r²SCAN relaxed the cells to zero pressure, though a cube keeps a shear stress of about 1 GPa, and aged them: it put a vacancy (neutral, and +2) or a proton at each O, or a hydride beside each metal atom, relaxed, undid that and relaxed again, and kept any form that was over 0.04 eV lower with no O–O or metal–metal bond. A wider search can still find lower ones. A sputtered or ALD film isn't made so, and its structure may differ.", "known_errors": "At 30 sites of ten such defects in three compositions, r²SCAN's search was repeated with up to twice the starts and other random shakes. Of their 55 forms, 51 kept their energy within 0.05 eV. The other four differed by 0.3 to 0.5 eV (20 to 35% of r²SCAN's mean gap), two each way, so a search can miss a lower form. In cells four times as large, relaxed again in r²SCAN at the lower cutoff and with no new search, 55 formation energies moved by 0.13 eV, and 39 levels by 0.12 (root mean squares; both about 9% of that gap). Those of charged added O, of two holes and of two trapped electrons moved by up to 0.5. At the same structures, 16 r²SCAN levels differed in VASP by 0.04 eV, and 47 formation energies by 0.08 (root mean squares; 3 and 6% of that gap).", "lab_check": "No energy or level of this defect in an amorphous film was compared with a measurement, so those and their trends with composition are unchecked. In crystals, the enthalpies of making ZnF₂ and GaF₃ from their metals' oxides and F₂, with O₂ given off, were compared with measured ones, at 298 K and with r²SCAN's harmonic modes. HSE06's were 2.5% off (0.05 eV for each F; a root mean square), within our bar of 0.2 eV, r²SCAN's and DD-PBE0's 3%, and HISS's 6%. HSE06's gap of amorphous InGaZnO₄ is 21% under measured ones, and DD-PBE0's and HISS's are 8 to 9% over.", "cell": {"atoms": "In54 Ga18 O108", "side_Å": 13.36, "film's_density_g/cm³": 6.51}, "site": "cell 2, site 144, an O that was chosen at random, apart from its cell's others", "cell's_gap_eV": {"r²SCAN": 1.31, "HSE06": 2.28, "DD-PBE0": 3.02, "HISS": 3.21, "HSE06, relaxed": 2.39}, "calculated_static_permittivity_in_the_correction": 15.0, "charges": [{"charge": "−1", "starting_structures": "45", "it_is": "a fluoride ion", "its_anions": [{"atom": "F", "its_metals_(and_how_many_O_each_has)": "In at 2.07 Å (4 O), In at 2.08 Å (6 O)", "Bader_charge_e": -0.78}], "from_the_chosen_site_Å": 4.27, "film's_change": {"furthest_move": "O by 1.05 Å", "move_over_0.5_Å": "1 O", "bonds_made": "2 In–O"}, "atoms_within_3.5_Å_xyz": "F 0.00 0.00 0.00; In -0.72 -1.82 0.68; In -1.12 1.66 -0.58; O 0.79 2.14 1.11; O -0.08 -0.77 2.54; O -0.26 -1.78 -1.96; O 2.37 0.35 -1.31; O -2.75 0.39 -0.62; In 2.62 1.29 0.60; O -0.44 1.20 -2.72; O 1.02 -2.86 0.22; In -0.25 1.33 2.78; O -2.49 -1.23 1.74; O -1.94 2.09 1.67", "its_own_atoms'_wavenumbers_cm⁻¹": [482, 294, 232], "formation_energy_eV": {"r²SCAN": -2.67, "HSE06": -2.7, "DD-PBE0": -3.05, "HISS": -3.53, "HSE06, relaxed": -2.76}, "of_which_the_images'_correction_in_r²SCAN_eV": 0.09, "to_add_for_a_free_energy_eV": {"against": "1 bar of F₂", "100 °C": 0.34, "250 °C": 0.47}}], "note_on_the_runs": "A run of rough relaxations has up to four, with the time of all and the steps of the longest.", "run_times": ["rough r²SCAN relaxations of a search, in our DFT code, 13 runs (180 to 181 atoms): 124 to 1,393 s each on 4 vCPUs (AMD EPYC, Intel Xeon).", "relaxations with a learned potential, and not DFT (181 atoms): 10 s on one shared H100.", "r²SCAN relaxation and single point, in our DFT code, 2 runs (180 to 181 atoms): 233 to 657 s each on 8 vCPUs (AMD EPYC, Intel Xeon).", "single points in HSE06, DD-PBE0, HISS, with the search for lower states, in our DFT code (181 atoms): 74 s on one H100.", "HSE06 relaxation and single point, in our DFT code (181 atoms): 27 s on one H100.", "r²SCAN force constants by finite differences, in our DFT code, 2 runs (180 to 181 atoms): 202 to 253 s each on 8 vCPUs (AMD EPYC).", "the molecule F₂ in each method, with its modes, in our DFT code (2 atoms): 210 s on 8 vCPUs (AMD EPYC 9755).", "rough r²SCAN relaxations of a search, in our DFT code (180 atoms): 44 s on 8 vCPUs (AMD EPYC).", "single points in HSE06, DD-PBE0, HISS, with the search for lower states, in our DFT code (180 atoms): 1,654 s on 16 vCPUs (Intel Xeon).", "HSE06 relaxation and single point, in our DFT code (180 atoms): 451 s on 16 vCPUs (AMD EPYC).", "single points in r²SCAN, HSE06, DD-PBE0, HISS, with the search for lower states, in our DFT code (180 atoms): 11,593 s on 32 vCPUs (Intel Xeon).", "single points in HSE06, with the search for lower states, in our DFT code (180 atoms): 43 s on one H100."]}